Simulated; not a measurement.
{"formula": "Sc2FeRh5B2", "space_group": "P4/mbm", "property": "magnetic moments under pressure", "method": {"name": "r²SCAN, from cells of slightly less and more volume with the shape and atoms relaxed, at 0 K", "program": "dft", "known_error": "In our tests of r²SCAN on three strongly magnetic metals, the net moment's fall with pressure was within 12% of the measured one in two of them, but three times too small in YFe₂, and in 29 crystals whose d ln m/d ln V was 1 or more, another meta-GGA found no magnetic order in half, and typically differed by a factor of two in the rest."}, "notes": ["The remaining notes are on the crystal's structure and ground state.", "r²SCAN can give a metal moments that are too large, or that the real one lacks, and can choose the wrong order."], "values": {"log_moment_slope_with_log_volume": 0.41, "hydrostatic_bulk_modulus_GPa": 213}, "structure": {"cell": {"a": 9.262, "c": 3.053}, "sites": [["Sc", "4g", 0.1749, 0.6749, 0], ["Fe", "2a", 0, 0, 0], ["Rh", "2c", 0, 0.5, 0.5], ["Rh", "8j", 0.0706, 0.2156, 0.5], ["B", "4g", 0.3756, 0.8756, 0]], "relaxed_in": "r²SCAN", "starting_structure": "a measured one from the Crystallography Open Database"}, "ground_state": {"method": "r²SCAN", "program": "dft", "energy_above_hull_meV_per_atom": 0, "magnetic_order": "ferromagnetic"}, "notes_on_the_results": {"notes": ["With 2% less and more volume (steps of 0.02 in ln V), and the shape and atoms relaxed, in the same magnetic order, the pressure changes by +4.45 and −4.05 GPa, which is a bulk modulus of 213 GPa. Each 1% of volume changes a by 0.34% and c by 0.32%.", "The integral of the spin density's size, which is 0.56 μB per atom, changes by −0.83% when squeezed and by +0.79% when stretched, so d ln m/d ln V is 0.41. The net moment changes by −0.012 and +0.009 μB per formula unit."]}, "run_times": {"this_property": ["r²SCAN relaxation in a fixed cell, 5 runs (20 atoms, 320 k-points, spin-polarised): from 40 s (3 steps) to 67 s (4 steps) on 16 vCPUs (AMD EPYC), summing to 4.1 min."]}}